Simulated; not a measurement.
{"step": "Al(N(CH3)2)(iPr-amd)* → Al(N(CH3)2)* + iPr-amd*", "abbreviations": {"iPr-amd": "N,N'-diisopropylacetamidinate, C8H17N2"}, "face": "θ-CuAl₂(001)", "about": "Part of a network of reactions for the thermal atomic layer deposition of CuAl2 on itself. The slab was cut from the crystal at rev-vdW-DF2's lattice (a = 6.044, c = 4.870 Å), and is 7.1 Å thick, with its lowest 55% of atoms held and Al outermost. In rev-vdW-DF2 it had the lowest surface energy of 29 endings of 9 low-index faces that aren't polar, each in its smallest cell, at chemical potentials midway between those of the film's equilibria with its two neighbouring solids. In rev-vdW-DF2's tests of this slab with Cl, CO and an adatom, a finer k-mesh than the energies' moved an energy of adsorption by up to 0.07 eV (5.8%), a wider cell (where the site was the same) by 0.02 eV (1.8%), and more held layers by 0.10 eV (8.0%), where the percentages are of those energies' mean size. The film is taken to be this form of the crystal, though it may grow in another, or be amorphous.", "method": "Plane-wave PAW DFT in our DFT code. rev-vdW-DF2 made the structures and vibrations, from starts that learned potentials proposed, and r²SCAN+rVV10, optB88-vdW and RPBE are single points on those structures. optB88-vdW is close kin to rev-vdW-DF2, so their agreement shows little, and RPBE has no dispersion, so it binds large fragments too weakly. A star marks what is adsorbed. Each fragment is alone in its cell on a clean face, where a film that grows is crowded and rough. Energies are electronic, with no zero-point energy unless they say so. The slab is Al80Cu30, with its lowest 60 atoms held, in a cell of 1.83 nm² by 25 Å, with a dipole correction. Its k-mesh is 2×2 shifted for structures and 3×3 for energies, which are extrapolated from a Gaussian smearing of 0.2 eV. Each energy had a search for lower electronic states. rev-vdW-DF2's also tested for a magnet, and the other methods have spin only where it found one. Wavenumbers are with the slab held still, so by the reduced mass the stretch of a bond to one of its atoms is too low, by up to about half where that atom is much the lighter. Reactants and products are each at their lowest found, and apart, from runs that aren't among those timed here. Atoms count as bonded within 1.22 times the sum of their covalent radii plus 0.1 Å, and hollows of different stacking aren't told apart.", "search": "The learned potential PET-MAD began 32 scans, and refined the lowest, which it also tried at 24 other places. Another learned potential climbed from 32 copies of the lowest tops. DFT tried 3 of the lowest paths, and a lower one may exist. Moves between sites and conformers are taken to be faster than the step. One calculator jumped between all these structures, which is the likely cause of any warning on its trajectory's energy.", "known_errors": ["Against 15 barriers of small molecules on Ru, Rh, Ir and NiAl, derived from measurements (three are those of functionals that match molecular beams, one of them RPBE), the mean absolute error was 0.41 eV (46% of the mean size) in rev-vdW-DF2, 0.50 (55%) in r²SCAN+rVV10, 0.35 (39%) in optB88-vdW and 0.16 (18%) in RPBE. On average rev-vdW-DF2 put the 7 from the gas 0.56 eV (77%) too low, the 5 splittings on the surface 0.29 eV (31%) too low and the 3 recombinations 0.28 eV (22%) too high. In rev-vdW-DF2, 29 differences between them of over 0.2 eV (0.87 on average) were 58% off, and 86% had the right sign. So rev-vdW-DF2 missed our pass mark (0.2 eV and 25%, with differences under 50% off and 85% right in sign). RPBE met it. Trends between faces are barely tested. No measured case had a halogen, a precursor or a large ligand, or was on Mo or a silicide.", "In all 26 whole reactions that were checked against tabulated enthalpies (of metal halides, carbonyls and RuO₄), all four methods put the way from the gaseous precursor to the film too far uphill, by a mean 1.6 to 1.9 eV a molecule (47% to 57% of the mean size). Their spread doesn't show this error, and how it's shared among the steps is unknown.", "A random 162 steps were searched again on PET-MAD alone, about three times as hard and from another seed. In rev-vdW-DF2 its top was over 0.1 eV lower (about 14% of a typical barrier) in 24, and that much higher in 11. Only 10 of the lower ones were converged saddles that lead to the products, and those were at most 0.5 eV lower.", "As a test of the program alone, VASP made r²SCAN+rVV10 single points on the same structures for 1099 steps of smaller fragments without spin. Its barriers differed from our DFT code's by a mean 0.004 eV (0.6% of their mean size), and by at most 0.03."], "outcome": "On the lowest proposed path DFT couldn't converge this step's saddle, so the barrier is only an estimate, which may be too high or too low. The top is no stationary point: DFT relaxed it with its reacting coordinates held where PET-MAD's path was highest, and with springs on any other bond within the adsorbate that was about to part. Its distances from the slab were held too, as a first relaxation slid away from that point or was otherwise unsound. ", "reaction_energy_eV": {"rev-vdW-DF2": 0.15, "r²SCAN+rVV10": 0.26, "optB88-vdW": 0.2, "RPBE": 0.24, "range": "0.11 eV, 52% of their mean size (0.11 eV without RPBE)", "signs": "agree"}, "in_rev-vdW-DF2": {"apart": {"Al(N(CH3)2)(iPr-amd)*": "Al to 3 Al; N to 1 Al", "Al(N(CH3)2)*": "Al to 4 Al and 1 Cu; N to 1 Al", "iPr-amd*": "N to 1 Al (×2)"}, "at_the_top": {"bonds_to_the_slab_Å": {"Al1–Al(s)": [2.48, 2.51, 2.85], "N7–Al(s)": [1.99], "N18–Al(s)": [2.0], "N33–Al(s)": [2.04]}, "own_bonds_Å": {"C2–C6": 1.5, "C6–N7": 1.38, "N7–C8": 1.5, "C8–C10": 1.54, "C8–C14": 1.53, "C6–N18": 1.32, "N18–C19": 1.49, "C19–C21": 1.53, "C19–C25": 1.53, "Al1–N33": 1.96, "C29–N33": 1.48, "N33–C34": 1.48}, "bader_charge_e": "not given, as its basins were doubtful", "work_function_eV": {"clean": 4.06, "with_it": 3.07}, "largest_move_of_a_slab_atom_Å": 1.34, "structure_Å": "Al1 0.00 0.00 1.49; C2 2.69 -2.50 4.21; H3 2.37 -3.46 4.61; H4 3.73 -2.61 3.88; H5 2.67 -1.76 5.02; C6 1.87 -2.09 3.02; N7 2.23 -0.96 2.31; C8 2.92 0.18 3.01; H9 2.98 0.94 2.21; C10 4.36 -0.04 3.51; H11 4.86 0.94 3.56; H12 4.41 -0.49 4.50; H13 4.93 -0.66 2.80; C14 2.04 0.77 4.10; H15 2.50 1.69 4.50; H16 1.88 0.09 4.95; H17 1.05 1.06 3.70; N18 0.86 -2.83 2.58; C19 0.23 -3.94 3.33; H20 -0.68 -4.13 2.74; C21 -0.27 -3.54 4.73; H22 -0.82 -2.59 4.68; H23 -0.96 -4.32 5.09; H24 0.53 -3.44 5.48; C25 1.01 -5.25 3.29; H26 1.33 -5.48 2.26; H27 1.91 -5.25 3.92; H28 0.36 -6.07 3.63; C29 -2.52 -0.33 2.93; H30 -2.51 -1.31 2.42; H31 -3.57 0.00 3.02; H32 -2.11 -0.46 3.95; N33 -1.72 0.65 2.17; C34 -1.71 1.93 2.90; H35 -2.74 2.34 2.98; H36 -1.08 2.66 2.37; H37 -1.31 1.79 3.92; Al(s) 0.04 -2.42 0.80; Al(s) -2.43 0.88 0.28; Al(s) 1.15 1.85 0.31; Al(s) 2.89 -1.08 0.43"}}, "notes": ["Whatever has over nine atoms other than H is in a wider cell than the rest. Each energy is taken against its own cell's clean slab."], "notes_on_the_results": {"doubts": ["The top moves an atom of the slab by 1.34 Å, so it doesn't simply lie on the face as that was cut."]}, "run_times": ["a search for a fragment's poses with the learned potential PET-MAD (147 atoms): 1,749 s on 16 vCPUs (AMD EPYC).", "a search for a step's saddles with the learned potential PET-MAD (147 atoms): 3,773 s on 16 vCPUs (AMD EPYC).", "rev-vdW-DF2 search for a saddle and its ends in our DFT code, with the learned potential PET-MAD choosing the steps, 2 runs (147 atoms): 2,186 to 4,092 s each on 16 vCPUs (Intel Xeon).", "rev-vdW-DF2 relaxation of a slab in our DFT code (110 atoms): 31 s on 16 vCPUs (AMD EPYC).", "rev-vdW-DF2 single point on a slab in our DFT code, with a search for lower electronic states, 3 runs (110 to 147 atoms): 31 to 266 s each on 16 vCPUs (AMD EPYC).", "r²SCAN+rVV10 single point on a slab in our DFT code, with a search for lower electronic states, 2 runs (110 to 147 atoms): 165 to 234 s each on 16 vCPUs (AMD EPYC).", "optB88-vdW single point on a slab in our DFT code, with a search for lower electronic states, 2 runs (110 to 147 atoms): 66 to 79 s each on 16 vCPUs (AMD EPYC).", "RPBE single point on a slab in our DFT code, with a search for lower electronic states, 2 runs (110 to 147 atoms): 41 to 96 s each on 16 vCPUs (AMD EPYC, Intel Xeon).", "searches for saddles and their ends with a learned potential, and not DFT (147 atoms): 37 s on one shared H100.", "rev-vdW-DF2 relaxation of a held top in our DFT code, with the learned potential PET-MAD choosing the steps (147 atoms): 91 s on 16 vCPUs (AMD EPYC).", "rev-vdW-DF2 force constants of an adsorbate by finite differences in our DFT code, 7 runs (147 atoms): 614 to 1,932 s each on 16 vCPUs (AMD EPYC, Intel Xeon)."]}